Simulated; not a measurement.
{"reaction": "AlF3(NMe3) → AlF3 + NMe3", "what": "Loss of NMe3 from trifluoro(trimethylamine)aluminium as a neutral molecule, in the gas", "ligands": {"NMe3": "trimethylamine"}, "about": "Each species is calculated as one uncharged molecule in vacuum, in its lowest form found, whatever its form in a real solid, liquid or vapour. Molecules are chosen to fill series, and some have never been made.", "series": ["Loss of NMe3 from MF3(NMe3) as a neutral molecule, in the gas", "Loss of L from AlF3L as a neutral molecule, in the gas", "Loss of NMe3 from Al(NMe3)Z3 as a neutral molecule, in the gas"], "method": {"program": "The DFT code, in Gaussian basis sets, with all electrons and scalar relativity (X2C).", "structures": "Shapes, conformers and spins were searched with the learned potential OrbMol-v2. The lowest few of each spin were then relaxed in PBE0-D3(BJ), which also gave the harmonic vibrations. That used x2c-TZVPPall on C and H, and the energies' basis on other atoms.", "energies": "Single points on those structures, each with a search for lower electronic states, in x2c-TZVPPall (quadruple zeta from K on) with added diffuse functions, and with no counterpoise correction. Open shells are unrestricted, and so is a singlet where that lowers it. Each species has the spin that is lowest in ωB97M-V, which is the main method. ωB97M(2) is a double hybrid.", "CCSD(T)": "On restricted Hartree–Fock orbitals, in x2c-TZVPPall, plus MP2's change on going to x2c-QZVPPall with added diffuse functions. Hf to Hg instead have cc-pwCVTZ-PP and cc-pwCVQZ-PP, with core potentials. The valence is correlated, with any shells just under it, and the rest is frozen. It isn't extrapolated to a complete basis.", "thermal_terms": "An ideal gas at 1 bar, of rigid rotors with PBE0-D3(BJ)'s unscaled harmonic vibrations. The entropy of modes under about 100 cm⁻¹ is damped by Grimme's formula. Only one conformer counts, so entropies and free energies of floppy molecules are rough. All the methods share these terms, and the spin–orbit shift.", "charges_and_bond_orders": "Intrinsic charges and spin populations come from the DFT code's own form of intrinsic atomic orbitals, and bond orders are Wiberg–Mayer indices in similar orbitals.", "spin_orbit_coupling": "Only degenerate radicals' first-order lowering is counted, from their PBE0 orbitals, or for a free atom from the DFT code's built-in PBE atom."}, "check_against_measurements": "On 25 measured binding enthalpies of neutral ligands (mostly CO on transition metals, and amines and ethers on group 13), ωB97M-V is off by a mean of 13 kJ/mol (12%), and misses the marks that were set beforehand. Its changes between like molecules are 52% off, and 23 of the 27 clear ones have the right sign. The other methods' mean errors are PBE0-D3(BJ) 14% (a miss), r²SCAN-D4 17% (a miss), ωB97M(2) 27% (a miss), CCSD(T) 9.9% on 18. CCSD(T)'s leaves out 2 cases with a free Cu atom or opposed spins, withheld by a rule made after this check showed that such values can be far off.", "check_of_the_search": "Of 139 random reactions that were searched again, with 2.5 times the effort and other random starts, 0 of 263 species and 2 of 32 saddles came out over 4 kJ/mol lower. The largest fall in a barrier was 41 kJ/mol (13%). The reaction enthalpies moved by a mean of 0.1 kJ/mol (0.04%). That leaves out 1 whose repeat hadn't ended.", "products_less_reactants": {"enthalpy_at_298_K_kJ_per_mol": {"ωB97M-V": 191.1, "PBE0-D3(BJ)": 187.9, "r²SCAN-D4": 192.9, "ωB97M(2)": 191.5, "CCSD(T)": 191.2}, "agreement": "The 5 values agree on its sign. They span 5 kJ/mol, or 3% of ωB97M-V's.", "its_parts_kJ_per_mol": {"ωB97M-V electronic energy": 200.9, "spin–orbit shift": 0.0, "PBE0-D3(BJ) zero-point energy": -10.4, "heating to 298 K": 0.6}, "PBE0-D3(BJ)_entropy_at_298_K_J_per_mol_K": 165, "ωB97M-V_Gibbs_energy_at_1_bar_kJ_per_mol": {"298 K": 142, "500 K": 108, "700 K": 75}, "D3(BJ)_dispersion's_part_of_PBE0's_value_kJ_per_mol": 14.5}, "the_broken_bond_in_PBE0-D3(BJ)": {"ligand": "NMe3", "distances_Å": {"Al–N": 1.984}, "bond_order": 0.39, "relaxed_force_constant_N_per_m": 161, "ligand's_intrinsic_charge_e": 0.28, "ligand's_Bader_charge_e": 0.06, "electronic_energy_to_part_the_unrelaxed_fragments_kJ_per_mol": 239, "their_relaxation_afterwards_kJ_per_mol": {"the rest": -36, "the ligand": -6}}, "ceilings_on_the_rate": {"method": "A rough ceiling, as no path was searched: the equilibrium constant, times the rate at which the two products would rejoin if every collision of hard spheres 5 Å across did so, and at most kT/h. A barrier to rejoining, a change of spin or the need to line up makes the real rate lower, perhaps by powers of ten. It's the forward rate alone, in the high-pressure limit, so a small molecule at a reactor's pressure can be far slower, and a surface far faster. The rates aren't checked against measurements, and an error of 10 kJ/mol changes one 8-fold at 300 °C. The methods share their entropies, whose error can be tenfold too, and isn't in the spread.", "200 °C": {"log10_of_the_rate_per_s": {"ωB97M-V": -2.6, "PBE0-D3(BJ)": -2.2, "r²SCAN-D4": -2.8, "ωB97M(2)": -2.6, "CCSD(T)": -2.6}, "spread_across_methods_in_powers_of_ten": 0.6, "in_ωB97M-V": {"set_by": "the products' parting", "ΔH_kJ_per_mol": 189, "log10_of_the_prefactor_of_exp(−ΔH/RT)_per_s": 18.2}}, "300 °C": {"log10_of_the_rate_per_s": {"ωB97M-V": 1.0, "PBE0-D3(BJ)": 1.3, "r²SCAN-D4": 0.9, "ωB97M(2)": 1.0, "CCSD(T)": 1.0}, "spread_across_methods_in_powers_of_ten": 0.5, "in_ωB97M-V": {"set_by": "the products' parting", "ΔH_kJ_per_mol": 187, "log10_of_the_prefactor_of_exp(−ΔH/RT)_per_s": 18.1}}, "400 °C": {"log10_of_the_rate_per_s": {"ωB97M-V": 3.6, "PBE0-D3(BJ)": 3.8, "r²SCAN-D4": 3.4, "ωB97M(2)": 3.6, "CCSD(T)": 3.6}, "spread_across_methods_in_powers_of_ten": 0.4, "in_ωB97M-V": {"set_by": "the products' parting", "ΔH_kJ_per_mol": 186, "log10_of_the_prefactor_of_exp(−ΔH/RT)_per_s": 18.0}}}, "species": [{"species": "AlF3(NMe3)", "name": "trifluoro(trimethylamine)aluminium", "formula": "C3H9AlF3N", "spin": "singlet", "starts_relaxed": {"by the learned potential": 32, "by DFT, until clearly higher": 1}, "in_PBE0-D3(BJ)": {"bonds_to_the_centre": [{"ligand": "F", "count": 3, "distances_Å": {"Al–F": 1.661}, "bond_order": 0.6, "relaxed_force_constant_N_per_m": 419, "ligand's_intrinsic_charge_e": -0.63}, {"ligand": "NMe3", "count": 1, "distances_Å": {"Al–N": 1.984}, "bond_order": 0.39, "relaxed_force_constant_N_per_m": 161, "ligand's_intrinsic_charge_e": 0.28}], "angles_degrees": {"F–Al–F": [116], "F–Al–N": [102]}, "centre's_charge_e": {"intrinsic": 1.61, "Bader": 2.56}, "dipole_moment_D": 6.29, "highest_filled_level_eV": -9.49, "orbital_gap_eV": 8.97, "zero_point_energy_kJ_per_mol": 346.7, "entropy_at_298_K_J_per_mol_K": 401, "strongest_harmonic_infrared_bands_[cm⁻¹,km/mol]": [[366, 93], [668, 79], [864, 334], [1039, 53], [3046, 67]], "atoms_Å": "Al 0.000 0.000 0.000; F -1.281 -0.624 0.854; F -0.294 1.408 -0.829; F 1.490 -0.121 0.724; C -1.092 -1.330 -2.244; N 0.168 -1.308 -1.482; C 0.438 -2.639 -0.915; C 1.279 -0.898 -2.357; H -1.289 -0.335 -2.640; H -1.021 -2.046 -3.068; H -1.907 -1.616 -1.581; H -0.382 -2.920 -0.256; H 0.535 -3.377 -1.717; H 1.361 -2.602 -0.339; H 1.075 0.096 -2.753; H 1.388 -1.606 -3.183; H 2.199 -0.867 -1.777"}}, {"species": "AlF3", "name": "aluminium trifluoride", "formula": "AlF3", "spin": "singlet", "starts_relaxed": {"by the learned potential": 16, "by DFT, until clearly higher": 3}, "in_PBE0-D3(BJ)": {"bonds_to_the_centre": [{"ligand": "F", "count": 3, "distances_Å": {"Al–F": 1.629}, "bond_order": 0.67, "relaxed_force_constant_N_per_m": 509, "ligand's_intrinsic_charge_e": -0.6}], "angles_degrees": {"F–Al–F": [120]}, "centre's_charge_e": {"intrinsic": 1.81, "Bader": 2.57}, "dipole_moment_D": 0.0, "highest_filled_level_eV": -11.77, "orbital_gap_eV": 10.07, "zero_point_energy_kJ_per_mol": 20.3, "entropy_at_298_K_J_per_mol_K": 278, "strongest_harmonic_infrared_bands_[cm⁻¹,km/mol]": [[246, 67], [298, 140], [957, 382]], "atoms_Å": "Al 0.000 0.000 0.000; F 0.322 0.973 -1.266; F 1.155 -0.307 1.106; F -1.477 -0.667 0.160"}}, {"species": "NMe3", "name": "trimethylamine", "formula": "C3H9N", "smiles": "CN(C)C", "spin": "singlet"}], "run_times": ["search over shapes, conformers and spins, with the learned potential OrbMol-v2, 3 runs (4 to 17 atoms): 17 to 116 s each on 4 vCPUs (AMD EPYC).", "PBE0-D3(BJ) relaxations and vibrations, in the DFT code (17 atoms): 79 s on 8 vCPUs (AMD EPYC).", "single points in four functionals, with PBE0's charges and bond orders, in the DFT code (17 atoms): 78 s on 8 vCPUs (AMD EPYC).", "PBE0-D3(BJ) relaxations and vibrations, in the DFT code, 2 runs (4 to 13 atoms): 19 to 30 s each on 4 vCPUs (AMD EPYC).", "single points in four functionals, with PBE0's charges and bond orders, in the DFT code, 2 runs (4 to 13 atoms): 12 to 40 s each on 4 vCPUs (AMD EPYC).", "CCSD(T) in a triple-zeta basis, and MP2 in a quadruple-zeta one, in the DFT code (17 atoms): 284 s on 16 vCPUs (AMD EPYC).", "CCSD(T) in a triple-zeta basis, and MP2 in a quadruple-zeta one, in the DFT code (4 atoms): 7 s on 4 vCPUs (AMD EPYC).", "CCSD(T) in a triple-zeta basis, and MP2 in a quadruple-zeta one, in the DFT code (13 atoms): 22 s on 8 vCPUs (AMD EPYC).", "PBE0-D3(BJ) single points of the two unrelaxed fragments, in the DFT code (4 atoms): 7 s on 4 vCPUs (AMD EPYC)."]}